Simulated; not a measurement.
{"guest": "Cu", "face": "Pd(100)", "about": "Cu in place of Pd, from the face inwards. That bears on whether it gathers at the face of a growing film of Pd, or is buried in it.", "method": "Plane-wave PAW DFT in VASP 6.6.1, with its usual datasets at 450 eV. rev-vdW-DF2 made the structures, from the proposals of the learned potential PET-MAD. RPBE, BEEF-vdW and r²SCAN+rVV10 are single points on those, with all lengths scaled to each one's own lattice. The face is an ideal one, in a small cell with no other defect, and energies are electronic unless they say otherwise. The slab is Pd48, 9.7 Å thick with its lowest 16 atoms held, in a cell of 0.61 nm² by 23.3 Å. Its k-mesh is 3×3 for structures and 5×5 for energies, which are extrapolated from a Gaussian smearing of 0.2 eV, and have a dipole correction. The slab's runs have no spin, and each state was tested for a magnet from one start in rev-vdW-DF2. Against rev-vdW-DF2's, lengths are +1.8% in RPBE, +1.8% in BEEF-vdW, -0.3% in r²SCAN+rVV10. The guest is counted from solid Cu, and the atom that it replaces from solid Pd.", "search": "One Pd atom was replaced in each of 3 of its planes. At each site, PET-MAD relaxed 32 starts up to 1.5 Å off the site, and DFT the lowest one or two that stayed within 2.4 Å of it and left the other atoms on theirs. Any structure in which whole planes of the film had slid was set aside, even if lower, since these values are for the unfaulted film. The guest may be lower between the atoms, on top of the face, or where a neighbour has filled the site, none of which is sought here, and nor is any barrier.", "known_errors": ["Our check against measurements, mostly quoted ones, had only lone atoms in pure metals, with no halogen and only two on a lattice site. It added the interstitials' zero-point energies. For the deepest H's energy against the enthalpy of solution in the bulk, in 14 cases (H), rev-vdW-DF2 was off by a mean 0.11 eV (24% of their mean size), and by 21% in the changes between them, which met our mark. The first figure is 42% in RPBE, 52% in BEEF-vdW and 23% in r²SCAN+rVV10. For the face's state against the deepest, beside the enthalpy of segregation, in 15 cases (C, S, Si and H), rev-vdW-DF2 was off by a mean 0.29 eV (23% of their mean size), and by 56% in the changes between them, which missed our mark. The first figure is 25% in RPBE, 25% in BEEF-vdW and 30% in r²SCAN+rVV10. Those on a lattice site were off by 0.70 eV (50%) and 0.75 eV (79%), against measurements that we had marked beforehand as weak.", "In random samples, the differences between a case's states and tops moved by a mean 0.01 eV (1% of their mean size) and at most 0.10 eV, in 174 cases, with two more k-points each way in rev-vdW-DF2. Lone atoms' formation energies then moved by a mean 0.01 eV (1% of their mean size) and at most 0.14 eV, in 171 cases. The Bader charges' grid wasn't tested.", "Our DFT code, a second code with its own datasets, differed on the energies between states and tops by a mean 0.02 eV (1% of their mean size) and at most 0.14 eV, in 122 cases, and in r²SCAN+rVV10 by a mean 0.02 eV (1% of their mean size) and at most 0.15 eV, in 122 cases. It didn't repeat the formation energies.", "On lattice sites, a larger slab moved those differences in rev-vdW-DF2 by a mean 0.11 eV (13% of their mean size) and at most 0.53 eV, in 18 cases, and the formation energies by a mean 0.09 eV (5% of their mean size) and at most 0.59 eV, in 20 cases.", "Between the atoms, a larger slab moved those differences in rev-vdW-DF2 by a mean 0.08 eV (4% of their mean size) and at most 0.37 eV, in 9 cases, and the formation energies by a mean 0.05 eV (4% of their mean size) and at most 0.20 eV, in 9 cases.", "With three times the starts, on the same potential, 1 of 119 states and 1 of 15 tops were new or over 0.05 eV lower."], "sites": [{"site_under_the_outermost_atoms_Å": 0.0, "the_guest_lies": "in the site", "formation_energy_eV": {"rev-vdW-DF2": -0.17, "RPBE": -0.15, "BEEF-vdW": -0.17, "r²SCAN+rVV10": -0.12, "range": "0.05 eV, 33% of their mean size", "signs": "agree"}, "energy_over_that_at_3.9_Å_eV": {"rev-vdW-DF2": 0.08, "RPBE": 0.13, "BEEF-vdW": 0.11, "r²SCAN+rVV10": 0.16, "range": "0.08 eV, 67% of their mean size", "signs": "agree"}, "in_rev-vdW-DF2": {"move_off_the_site_Å": 0.13, "height_over_the_clean_face's_outermost_atoms_Å": -0.13, "nearest_neighbours_Å": {"Pd": [2.64, 2.64, 2.64, 2.64, 2.75, 2.75, 2.75, 2.75]}, "bader_charge_e": 0.22, "largest_move_of_a_film_atom_Å": 0.02, "it_and_its_neighbours_Å": "Cu 0.00 0.00 -0.13; Pd 1.95 0.00 -1.92; Pd -1.95 0.00 -1.92; Pd 0.00 -1.95 -1.92; Pd 0.00 1.95 -1.92; Pd 1.94 -1.94 0.01; Pd -1.94 -1.94 0.01; Pd 1.94 1.94 0.01; Pd -1.94 1.94 0.01"}}, {"site_under_the_outermost_atoms_Å": 1.9, "the_guest_lies": "in the site", "formation_energy_eV": {"rev-vdW-DF2": -0.28, "RPBE": -0.31, "BEEF-vdW": -0.3, "r²SCAN+rVV10": -0.3, "range": "0.03 eV, 10% of their mean size", "signs": "agree"}, "energy_over_that_at_3.9_Å_eV": {"rev-vdW-DF2": -0.03, "RPBE": -0.03, "BEEF-vdW": -0.02, "r²SCAN+rVV10": -0.03, "range": "0.01 eV, of values near zero", "signs": "too near zero to tell"}, "in_rev-vdW-DF2": {"move_off_the_site_Å": 0.01, "height_over_the_clean_face's_outermost_atoms_Å": -1.94, "nearest_neighbours_Å": {"Pd": [2.71, 2.71, 2.71, 2.71, 2.73, 2.73, 2.73, 2.73, 2.73, 2.73, 2.73, 2.73]}, "bader_charge_e": 0.3, "largest_move_of_a_film_atom_Å": 0.05, "it_and_its_neighbours_Å": "Cu 0.00 0.00 -1.94; Pd 1.92 0.00 -0.04; Pd 0.00 -1.92 -0.04; Pd 0.00 1.92 -0.04; Pd -1.92 0.00 -0.04; Pd 0.00 1.93 -3.87; Pd -1.93 0.00 -3.87; Pd 1.93 0.00 -3.87; Pd 0.00 -1.93 -3.87; Pd 1.93 -1.93 -1.95; Pd -1.93 -1.93 -1.95; Pd -1.93 1.93 -1.95; Pd 1.93 1.93 -1.95"}}, {"site_under_the_outermost_atoms_Å": 3.9, "the_guest_lies": "in the site", "formation_energy_eV": {"rev-vdW-DF2": -0.26, "RPBE": -0.28, "BEEF-vdW": -0.28, "r²SCAN+rVV10": -0.27, "range": "0.02 eV, 7% of their mean size", "signs": "agree"}, "in_rev-vdW-DF2": {"move_off_the_site_Å": 0.02, "height_over_the_clean_face's_outermost_atoms_Å": -3.9, "nearest_neighbours_Å": {"Pd": [2.73, 2.73, 2.73, 2.73, 2.73, 2.73, 2.73, 2.73, 2.73, 2.73, 2.73, 2.73]}, "bader_charge_e": 0.28, "largest_move_of_a_film_atom_Å": 0.05, "it_and_its_neighbours_Å": "Cu 0.00 0.00 -3.90; Pd 1.93 0.00 -5.83; Pd -1.93 0.00 -5.83; Pd 0.00 1.93 -1.97; Pd 1.93 0.00 -1.97; Pd -1.93 0.00 -1.97; Pd 0.00 -1.94 -5.83; Pd 0.00 -1.93 -1.97; Pd 0.00 1.94 -5.83; Pd 1.93 -1.93 -3.90; Pd -1.93 -1.93 -3.90; Pd 1.93 1.93 -3.90; Pd -1.93 1.93 -3.90"}}], "run_times": ["rev-vdW-DF2 single points on a crystal at several volumes in VASP, 2 runs (1 atoms): 374 to 406 s each on 16 vCPUs (AMD EPYC).", "RPBE single points on a crystal at several volumes in VASP, 2 runs (1 atoms): 24 to 25 s each on 16 vCPUs (AMD EPYC).", "BEEF-vdW single points on a crystal at several volumes in VASP, 2 runs (1 atoms): 225 to 333 s each on 16 vCPUs (AMD EPYC, Intel Xeon).", "r²SCAN+rVV10 single points on a crystal at several volumes in VASP, 2 runs (1 atoms): 81 to 84 s each on 16 vCPUs (AMD EPYC).", "a search with the learned potential PET-MAD, 4 runs (48 atoms): 31 to 53 s each on 16 vCPUs (AMD EPYC, Intel Xeon).", "rev-vdW-DF2 relaxation of a slab in VASP, with the learned potential PET-MAD choosing the steps, 5 runs (48 atoms): 507 to 698 s each on 16 vCPUs (AMD EPYC).", "rev-vdW-DF2 single point on a slab in VASP, with Bader's charges by critic2, 4 runs (48 atoms): 614 to 951 s each on 16 vCPUs (AMD EPYC).", "RPBE, BEEF-vdW and r²SCAN+rVV10 single points on a slab in VASP, 4 runs (48 atoms): 2,596 to 4,483 s each on 16 vCPUs (AMD EPYC).", "rev-vdW-DF2 test for spin in VASP, 4 runs (48 atoms): 1,107 to 1,322 s each on 16 vCPUs (AMD EPYC)."]}